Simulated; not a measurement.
{"formula": "Rb2YBiSe4", "space_group": "P2/m", "property": "lattice thermal conductivity", "of": {"temperature_K": 600}, "method": {"name": "the phonons' Boltzmann equation with three-phonon, four-phonon and isotope scattering, and wave-like tunnelling between branches, on forces from r²SCAN+rVV10", "program": "The DFT code, phono3py 4.13 and FourPhonon 1.3, with our own scripts for the force constants", "known_error": "In our test of r²SCAN near 300 K on 7 crystals with such strongly damped phonons, it was typically a factor of 1.4 from the measured value, and mostly too low."}, "notes": ["The crystal is taken as perfectly ordered, and any mixing of its elements on one kind of site, as in a solid solution, would usually lower the conductivity, and greatly if their masses differ widely.", "The conductivity is a mean over directions, for the perfect lattice as it is at 0 K, whether or not that survives to this temperature.", "The force constants were fitted to the forces in 178 randomly displaced supercells, with Born charges found by perturbation theory with r²SCAN.", "The strongest bonds set the cubic forces' share, which says little of a loosely held atom.", "The carriers' medians are weighted by the heat that each mode carries, and that of the free path needn't be the product of the other two. These medians follow whichever modes still carry the heat, so more scattering can raise them.", "Branches are counted from the lowest at each wavevector.", "The phonons' mesh has 1,377 wavevectors, and a listed mode's share of the heat is that of all its equivalent wavevectors together. The modes nearest Γ also stand for the longer waves that the mesh misses, so their shares, and those of the lowest frequencies, depend on the mesh.", "Tunnelling between branches is in the conductivity, and is left out of the shares of the heat and of the medians.", "An element's sites are numbered in the order in which the structure lists them.", "Wavevectors q are in the reciprocal axes of the conventional cell.", "The vibrations are calculated without spin–orbit coupling, which can shift them with such heavy atoms.", "The remaining notes are on the crystal's structure and ground state.", "Without spin–orbit coupling, the gap in r²SCAN+rVV10 of a compound of Pb, Bi or Po can be far wider than the real one, as it is in PbTe and Bi₂Te₃.", "With spin–orbit coupling a gap in r²SCAN+rVV10 is usually too narrow, so it needn't be nearer the real one than the gap without."], "caution": "Some of these results are doubtful; see the notes after them.", "values": {"conductivity_W_per_m_K": 1.0, "conductivity_by_axis_W_per_m_K": {"a": 1.1, "b": 1.2, "c": 0.8}, "principal_conductivities_W_per_m_K": [0.77, 1.1, 1.2], "isotopically_pure_conductivity_W_per_m_K": 1.0, "conductivity_in_100_nm_grains_W_per_m_K": 0.87, "conductivity_by_axis_within_one_100_nm_grain_W_per_m_K": {"a": 0.88, "b": 1.1, "c": 0.66}, "frequency_below_which_heat_is_carried_in_100_nm_grains_cm-1": {"50%": 44, "90%": 109}, "percent_of_heat_by_the_lowest_three_branches_in_100_nm_grains": 65, "lattice_thermal_diffusivity_mm2_per_s": 0.77, "isochoric_heat_capacity_MJ_per_m3_K": 1.33, "heat_carriers": {"median_free_path_nm": 8.3, "median_speed_km_per_s": 1.7, "median_lifetime_ps": 4.5, "percent_of_heat_capacity_that_carries_half_the_heat": 1.8}, "frequency_below_which_heat_is_carried_cm-1": {"50%": 38, "90%": 100}, "percent_of_heat_by_frequency_cm-1": {"0 to 20": 25, "20 to 40": 28, "40 to 60": 22, "60 to 80": 10, "80 to 100": 6, "100 to 120": 4, "120 to 140": 2, "over 140": 4}, "percent_of_heat_by_branch": {"1": 29, "2": 21, "3": 21, "4": 5, "5": 3, "6": 2, "7 to 24": 19}, "modes_that_carry_the_most_heat": [{"branch": 1, "at": "q = (0, 1/17, 1/9)", "equivalent_wavevectors": 4, "frequency_cm-1": 12, "speed_km_per_s": 2.0, "lifetime_ps": 76, "percent_of_heat": 2.7}, {"branch": 3, "at": "q = (1/9, 0, 0)", "equivalent_wavevectors": 2, "frequency_cm-1": 19, "speed_km_per_s": 3.6, "lifetime_ps": 36, "percent_of_heat": 2.7}, {"branch": 3, "at": "q = (0, 0, 1/9)", "equivalent_wavevectors": 2, "frequency_cm-1": 16, "speed_km_per_s": 3.4, "lifetime_ps": 40, "percent_of_heat": 2.4}, {"branch": 1, "at": "q = (1/9, 0, −1/9)", "equivalent_wavevectors": 2, "frequency_cm-1": 10, "speed_km_per_s": 1.8, "lifetime_ps": 110, "percent_of_heat": 2.0}, {"branch": 3, "at": "q = (0, 1/17, 0)", "equivalent_wavevectors": 2, "frequency_cm-1": 17, "speed_km_per_s": 3.7, "lifetime_ps": 21, "percent_of_heat": 1.5}, {"branch": 2, "at": "q = (1/9, 0, −1/9)", "equivalent_wavevectors": 2, "frequency_cm-1": 11, "speed_km_per_s": 1.8, "lifetime_ps": 70, "percent_of_heat": 1.3}, {"branch": 2, "at": "q = (0, 1/17, 1/9)", "equivalent_wavevectors": 4, "frequency_cm-1": 15, "speed_km_per_s": 2.8, "lifetime_ps": 16, "percent_of_heat": 1.1}, {"branch": 1, "at": "q = (0, 1/17, 0)", "equivalent_wavevectors": 2, "frequency_cm-1": 7, "speed_km_per_s": 1.6, "lifetime_ps": 78, "percent_of_heat": 1.0}], "heat_capacity_weighted_anharmonic_linewidth_percent_of_frequency": 5.3, "cubic_forces_at_classical_thermal_displacements_percent_of_harmonic": 29, "four_phonon_percent_of_heat_carrying_phonons_scattering": 13, "tunnelling_percent_of_conductivity": 18}, "structure": {"cell": {"a": 7.389, "b": 4.238, "c": 8.263, "beta": 107.09}, "sites": [["Rb", "1a", 0, 0, 0], ["Rb", "1e", 0.5, 0.5, 0], ["Y", "1f", 0, 0.5, 0.5], ["Bi", "1g", 0.5, 0, 0.5], ["Se", "2m", 0.227, 0, 0.6991], ["Se", "2n", 0.259, 0.5, 0.2973]], "relaxed_in": "r²SCAN+rVV10", "starting_structure": "a calculated one from the Alexandria database"}, "ground_state": {"method": "r²SCAN+rVV10", "program": "dft", "energy_above_hull_meV_per_atom": 0, "magnetic_order": "none"}, "notes_on_the_results": {"notes": ["The direction of the lowest principal value lies 1° from the normal to a and b.", "The conductivity would be 14% higher without four-phonon scattering, and unchanged in the relaxation-time approximation.", "Our own correction for the longest sound waves, which phono3py's mesh samples poorly, gives 8% of the conductivity.", "The grains' walls are taken to scatter every phonon. The conductivity in grains includes 0.19 W/(m K) of tunnelling, which was calculated again with the walls' scattering added to the modes' widths. The values by axis within one grain include tunnelling.", "Tunnelling isn't calculated again for the mean values without four-phonon scattering and with one isotope of each element, but is held at 0.19 W/(m K).", "By the fitted force constants, the lowest optical mode at Γ is 48 cm⁻¹, moving the atoms mostly along b, with 54% of its kinetic energy on Bi, 24% on Rb (24% on Rb2) and 13% on Se (12% on Se1); and the lowest mode of the waves that double the cell, at q = (0, 0, 1/2), is 30 cm⁻¹, moving the atoms mostly along b, with 68% of its kinetic energy on Bi and 25% on Se (13% on Se2 and 12% on Se1). Under 40 cm⁻¹ the fit can be off by tens of cm⁻¹, and can hide a weak instability. A mode can be low because its atoms are heavy, so these shares needn't show which atom is held most loosely.", "At 600 K its phonons are strongly damped. Heat then also shifts their frequencies, which is left out, and can change the value by a third or more.", "A separate calculation of its harmonic spectrum, by frozen waves, found no imaginary mode at its own wavevectors."]}, "run_times": {"this_property": ["Drawing of randomly displaced supercells: 1 s on 4 vCPUs (Intel Xeon).", "r²SCAN+rVV10 single point, 138 runs: from 7 s (32 atoms, 2×2×2 k-mesh) to 36 s (40 atoms, 2×2×2 k-mesh) on 16 vCPUs, summing to 38 min.", "r²SCAN+rVV10 single point, 44 runs: from 19 s to 73 s (both of those: 24 atoms, 2×2×2 k-mesh) on 4 vCPUs (Intel Xeon), summing to 25 min.", "r²SCAN DFPT permittivity and Born charges with their ground state (8 atoms, 72 k-points, further k-points of its own for the field's response): 37 s on 16 vCPUs (Intel Xeon).", "phono3py and FourPhonon, phonon Boltzmann transport with three-phonon scattering and randomly sampled four-phonon processes, after a fit of force constants to given forces (8 atoms, 1,377 three-phonon q-points): 4.8 min on 16 vCPUs (AMD EPYC).", "Together these used 13 vCPU-hours."]}}